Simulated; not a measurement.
{"formula": "InPuCl5", "space_group": "P1", "property": "relaxed structure and formation energy", "method": {"name": "r²SCAN+U (U = 1 eV on Pu)", "program": "dft", "known_error": "On 18 oxides and halides of Np and Pu in our tests, each left out of the fit of its elements' energies, it missed measured formation enthalpies by 0.04 eV per atom on average, but, partly against estimated enthalpies, it put some halides 0.05 to 0.27 too low."}, "notes": ["DFT took every step of the relaxation. No distortion of lower symmetry was looked for, except any that an order of spins or orbitals brings, so the crystal may be unstable against one.", "The values with spin–orbit coupling rest on a further run, with no atom moved and the spins started along c. All the others leave it out.", "The hull is built from a list of measured and predicted phases of these elements, in the same method. Most of those were relaxed by a learned potential and then loosely by DFT, which in a few left the potential's cell as it was.", "The energies of the metals with a U, and of O₂, F₂ and Cl₂, each have a shift that is fitted to measured formation enthalpies.", "The density takes Pu's mass number as 244.", "A label such as In1 counts that element's sites, in the structure's order.", "The formation energy is relative to tetragonal In, Pu's fitted energy and Cl₂'s fitted energy.", "Our list of phases has no other structure of this formula, so none was compared.", "The moments on plutonium are the spins alone, without the orbital moment, which opposes the spin and is usually as large or larger. The real moments on plutonium, and their order, may be quite different, or they may vanish. With five 5f electrons plutonium's real moment is about 1 μB at most, and with six it is zero, so a larger spin here doesn't mean a larger real moment.", "Plutonium has no stable isotope, so this crystal is radioactive.", "Its gap is called direct or indirect in the zone of the magnetic cell, which is twice as large as the crystal's primitive cell and folds its bands.", "The formation energy isn't corrected for spin–orbit coupling.", "In our tests on NpO₂ and PuO₂, the gap in r²SCAN+U was 0.9 to 1.4 eV too narrow (against the measured gaps in McCleskey et al., J. Appl. Phys. 113, 013515, 2013).", "With spin–orbit coupling a gap in r²SCAN+U is usually too narrow, so it needn't be nearer the real one than the gap without.", "r²SCAN+U can choose the wrong magnetic order, or give one to a crystal that really has none."], "caution": "Some of these results are doubtful; see the notes after them.", "values": {"formation_energy_eV_per_atom": -1.852, "energy_above_hull_meV_per_atom": 91, "band_gap_eV": 1.63, "gap_is_direct": true, "least_direct_gap_eV": 1.63, "density_g_per_cm3": 4.33, "volume_Å3_per_atom": 29.37, "magnetic_order": "antiferromagnetic", "kind_of_order_is_decided_in_this_method": false, "net_moment_μB_per_formula_unit": 0.0, "band_gap_with_spin_orbit_eV": 1.41, "dimensions_of_bonding": 3, "is_polar": true, "nearest_neighbours_Å": {"In–Cl": 2.43, "Pu–Cl": 2.69}, "neighbours": {"In1": "7 Cl at 3.04 to 3.66 Å [1 more Cl at 3.77 Å]", "In2": "5 Cl at 2.43 to 2.55 Å [InCl₅ square pyramid]", "Pu1 and Pu2": "7 Cl at 2.69 to 2.93 Å", "Cl1 and Cl8": "2 In (1 at 2.52 to 2.55 and 1 at 3.22 to 3.59 Å) and 1 Pu at 2.83 to 2.86 Å", "Cl2 and Cl7": "1 In at 2.43 to 2.44 Å and 1 Pu at 2.88 to 2.91 Å", "Cl3": "2 In at 2.47 and 3.53 Å and 1 Pu at 2.85 Å", "Cl4": "1 Pu at 2.69 Å and 2 In at 3.08 and 3.10 Å", "Cl5, Cl6 and Cl9": "2 Pu at 2.73 to 2.88 Å (127 to 148° apart)", "Cl10": "2 Pu at 2.78 and 2.93 Å and 1 In at 3.04 Å"}, "lowest_mixture_of_other_formulas": [{"formula": "PuCl3", "space_group": "P6_3/m", "share_of_atoms": 0.429, "formation_energy_eV_per_atom": -2.461, "structure_is_from": "the Materials Project"}, {"formula": "InCl3", "space_group": "C2/m", "share_of_atoms": 0.286, "formation_energy_eV_per_atom": -1.381, "structure_is_by_analogy": true}, {"formula": "In2PuCl5", "space_group": "Pnma", "share_of_atoms": 0.286, "formation_energy_eV_per_atom": -1.728, "structure_is_from": "Alexandria"}], "energy_above_that_mixture_meV_per_atom": 91}, "structure": {"cell": {"a": 5.457, "b": 8.385, "c": 10.079, "alpha": 68.38, "beta": 76.52, "gamma": 76.37}, "sites": [["In", "1a", 0, 0, 0], ["In", "1a", 0.0019, 0.926, 0.48], ["Pu", "1a", 0.445, 0.4445, 0.2947], ["Pu", "1a", 0.4466, 0.482, 0.7922], ["Cl", "1a", 0.066, 0.788, 0.74], ["Cl", "1a", 0.1903, 0.1584, 0.4844], ["Cl", "1a", 0.2922, 0.7868, 0.3117], ["Cl", "1a", 0.4312, 0.1756, 0.0072], ["Cl", "1a", 0.485, 0.6148, 0.0004], ["Cl", "1a", 0.5492, 0.3474, 0.5722], ["Cl", "1a", 0.659, 0.7558, 0.5475], ["Cl", "1a", 0.7801, 0.1386, 0.2706], ["Cl", "1a", 0.9266, 0.5406, 0.239], ["Cl", "1a", 0.9681, 0.3749, 0.7995]], "relaxed_in": "r²SCAN+U (U = 1 eV on Pu)", "before_relaxation": {"source": "a guess, made by putting other elements into a known structure and scaling its cell", "space_group": "C2/c", "cell": {"a": 12.606, "b": 8.845, "c": 10.889, "beta": 113.74}, "sites": [["In", "4e", 0, 0.4672, 0.25], ["Pu", "4a", 0, 0, 0], ["Cl", "4e", 0, 0.0695, 0.25], ["Cl", "8f", 0.068, 0.2839, 0.9961], ["Cl", "8f", 0.2153, 0.0897, 0.6167]]}}, "notes_on_the_results": {"notes": ["The crystal's relaxation began in space group C2/c with 14 atoms in the primitive cell, and didn't keep that symmetry.", "Through its 7 Cl, In1 shares edges with 1 In and 4 Pu, and corners with 3 In and 1 Pu. Through its 5 Cl, In2 shares an edge with 1 In, and corners with 1 In (In–Cl–In 128°) and 5 Pu. Through its 7 Cl, Pu1 shares an edge with 1 In, and corners with 4 In and 4 Pu. Through its 7 Cl, Pu2 shares edges with 3 In, and corners with 2 In and 4 Pu.", "Started from a learned potential's guess instead, DFT relaxes the crystal into another form, which isn't clearly lower.", "The magnetic order is undecided, since a start with parallel spins from this structure ends lower.", "Against the structure on which the magnetic orders were first compared, the lowest one's relaxation strains the crystal by up to 28.1% and shifts atoms by up to 1.93 Å.", "Relaxed from the crystal's structure, a start with parallel spins ends as low or lower, so the magnetic order is in doubt.", "Occupations of the f shells' natural orbitals, out of 1 for each spin, with U = 1 eV on Pu: Pu2, majority 0.99 × 5, 0.07, 0.05 and minority 0.05, 0.03 × 2, 0.02 × 2, 0.01 × 2; Pu1, majority 0.99 × 5, 0.07, 0.05 and minority 0.04, 0.03, 0.02 × 3, 0.01 × 2. These 5f orbitals are found without spin–orbit coupling, which would mix them, so the real states are combinations of them.", "The electrons with a U may settle in several states, and this is the lowest that a search found in this cell. The orbitals with a U have less symmetry than the starting structure, and the atoms were free to follow. An order of f orbitals can distort a crystal far more here than it really does."]}, "run_times": {"relaxation_and_ground_state": ["The learned potential PET-OMat, first guess at the structure, which DFT may not use (14 atoms): 11 s on 4 vCPUs (Intel Xeon).", "r²SCAN+U single point, 17 runs (14 atoms, spin-polarised): from 28 s (18 k-points, light settings) to 7.4 min (18 k-points) on 4 vCPUs, summing to 31 min.", "r²SCAN+U single point, 87 runs (spin-polarised): from 10 s (14 atoms, 36 k-points, light settings) to 17 min (28 atoms, 48 k-points) on 16 vCPUs, summing to 3.2 h.", "r²SCAN+U single point, 2 runs (28 atoms, spin-polarised): 11 min (60 k-points) and 13 min (48 k-points) on 32 vCPUs (Intel Xeon).", "r²SCAN+U search for the lowest filling of the orbitals, 6 runs (spin-polarised, light settings): from 2.8 min (14 atoms, 8 k-points) to 5.6 min (14 atoms, 9 k-points) on 4 vCPUs, summing to 24 min.", "r²SCAN+U search for the lowest filling of the orbitals, 2 runs (28 atoms, 6 k-points, spin-polarised, light settings): 4.4 to 6.3 min each on 16 vCPUs (Intel Xeon).", "r²SCAN+U relaxation, 29 runs (spin-polarised): from 86 s (14 atoms, 30 k-points, 2 steps) to 2.4 h (28 atoms, 24 k-points, 28 steps) on 16 vCPUs, summing to 10 h.", "r²SCAN+U relaxation, 11 runs (28 atoms, spin-polarised): from 9.8 min (24 k-points, 2 steps) to 3.6 h (48 k-points, 27 steps) on 32 vCPUs (Intel Xeon), summing to 8.6 h.", "r²SCAN+U single point, with its SCF unconverged (14 atoms, 18 k-points, spin-polarised): 3.8 min on 4 vCPUs (Intel Xeon).", "r²SCAN+U single point, with its SCF unconverged, 3 runs (spin-polarised): from 1.8 min (14 atoms, 30 k-points, light settings) to 15 min (28 atoms, 48 k-points) on 16 vCPUs, summing to 21 min.", "r²SCAN+U relaxation, with its SCF unconverged, 24 runs (spin-polarised): from 70 s (14 atoms, 60 k-points) to 1.8 h (28 atoms, 48 k-points, 16 steps) on 16 vCPUs, summing to 6.1 h.", "r²SCAN+U relaxation, unconverged, 2 runs (28 atoms, 24 k-points, spin-polarised): 75 min (30 steps) and 2.5 h (40 steps) on 32 vCPUs (Intel Xeon).", "r²SCAN+U relaxation, unconverged, 4 runs (spin-polarised): from 76 min (28 atoms, 24 k-points, 30 steps) to 1.9 h (14 atoms, 48 k-points, 40 steps) on 16 vCPUs (Intel Xeon), summing to 6.2 h.", "r²SCAN+U single point with band energies, 3 runs (28 atoms, spin-polarised): from 60 s (12 k-points, bands at 13 k-points) to 4.1 min (56 k-points, bands at 66 k-points) on 16 vCPUs (AMD EPYC), summing to 7.8 min.", "r²SCAN+U+SOC single point with band energies (28 atoms, 12 k-points, bands at 13 k-points): 10 min on 16 vCPUs (AMD EPYC).", "r²SCAN+U+SOC single point with band energies (28 atoms, 12 k-points, with a search for the band edges over many further k-points): 2.7 h on 32 vCPUs (Intel Xeon).", "Together these used 926 vCPU-hours."]}}